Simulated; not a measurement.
{"formula": "Li3PaTi2Te6", "space_group": "C2/m", "property": "orbital make-up of the electronic states", "method": {"name": "r²SCAN+rVV10, with Löwdin's projections of the states", "program": "our DFT code", "known_error": "In our tests on 61 crystals, our DFT code and VASP agreed within 0.05 eV on a centre and 1 point on a share nine times in ten, but another choice of orbitals often changes a share by 10 to 60% of itself, and typically moves a centre by 0.1 eV, or by 0.3 for an early metal's d and 0.7 for a metal's p."}, "notes": ["Our DFT code projects the states on free atoms' orbitals, made orthogonal by Löwdin's method, and our own script averages over energy, so counts and shares are approximate.", "A shell's centre is the mean energy of the middle 80% of its filled states, over all its element's atoms, and its marks are the means around their 10% and 90% points. Its count includes its share of the bonds, so a formally empty shell has one too.", "Energies are from the Fermi level, and states are counted down to −12 eV, or −17 for Pa 6d, Ti 3d, Te 5s and Te 5p. A shell may have gaps between its marks, so its centre is a mean and needn't be a level. Weight in a distant band can pull a mark far out, and the centre too.", "In reality the 5f states of Pa are much changed by spin–orbit coupling and by correlation, which are left out, so their figures are only a rough guide.", "Densities of states are of both spins, and are converged to about 5%, except beside narrow peaks and in dips. Those at the Fermi level are averaged over about 0.1 eV, so beside a steep edge they take in its tail.", "The rest of the states lies in shells that aren't named, such as most elements' outer s, or in no orbital, as between the atoms. Most metals' empty p shells aren't projected on, so their neighbours' counts and shares take in part of that weight.", "The d shell of Pa is wide enough to take in part of the neighbours' states, so its weight in the filled states and at the Fermi level can be too high.", "These states are calculated without spin–orbit coupling, which would split Te 5p.", "The remaining notes are on the crystal's structure and ground state.", "Few compounds of Pa have been made, so a missing competing phase is likelier than usual.", "A partly filled 5f shell has several states in r²SCAN, and a calculation can end in one that is up to 0.1 eV per atom above the lowest, with another gap and another ranking of the magnetic orders. In our tests, r²SCAN's volumes for metals with moments on uranium, plutonium or americium ran from 6% too small to 15% too large.", "The ground state's moments on protactinium are the spins alone, without the orbital moments that spin–orbit coupling brings. The real moments on protactinium, and their order, may be quite different, and in many such metals they vanish.", "DFT can miss strong correlation in the 5f bands of protactinium, so the real states at the Fermi level may be quite different.", "r²SCAN+rVV10 can give a metal moments that are too large, or that the real one lacks, and can choose the wrong order."], "caution": "The crystal's structure or ground state is in some doubt; see the notes after the results.", "values": {"filled_shells": {"Pa 6d": {"electrons_per_atom": 2.9, "centre_eV": null, "lower_mark_eV": null, "upper_mark_eV": -1.6}, "Pa 5f": {"electrons_per_atom": 1.8, "centre_eV": -1.44, "lower_mark_eV": -3.4, "upper_mark_eV": -0.4}, "Ti 3d": {"electrons_per_atom": 2.8, "centre_eV": -1.71, "lower_mark_eV": -4.8, "upper_mark_eV": -0.3}, "Te 5s": {"electrons_per_atom": 1.7, "centre_eV": -11.6, "lower_mark_eV": -12.2, "upper_mark_eV": -10.0}, "Te 5p": {"electrons_per_atom": 4.6, "centre_eV": -3.25, "lower_mark_eV": -4.8, "upper_mark_eV": -1.9}}, "states_at_the_fermi_level_per_eV_per_atom": 0.066, "mean_states_per_eV_per_atom_in_ranges_from_the_fermi_level": {"−1.5 to 0 eV": 0.26, "−0.3 to 0 eV": 0.18, "0 to 0.3 eV": 0.33, "0 to 1.5 eV": 1.02}, "shares_at_the_fermi_level_percent": {"Ti 3d": 57, "Pa 5f": 31, "Te 5p": 7, "Pa 6d": 2, "the rest": 3}, "states_at_the_fermi_level_per_eV_per_atom_of_its_element": {"Pa 6d": 0.016, "Pa 5f": 0.24, "Ti 3d": 0.22, "Te 5s": 0.0, "Te 5p": 0.009}}, "structure": {"cell": {"a": 7.057, "b": 12.199, "c": 7.448, "beta": 108.19}, "sites": [["Li", "2a", 0, 0, 0], ["Li", "4g", 0, 0.3457, 0], ["Pa", "2d", 0, 0.5, 0.5], ["Ti", "4h", 0, 0.1813, 0.5], ["Te", "4i", 0.2245, 0, 0.7363], ["Te", "8j", 0.2381, 0.1735, 0.2482]], "relaxed_in": "r²SCAN+rVV10", "starting_structure": "a calculated one from the Alexandria database"}, "ground_state": {"method": "r²SCAN+rVV10", "program": "our DFT code", "energy_above_hull_meV_per_atom": 18, "magnetic_order": "antiferromagnetic", "kind_of_order_is_decided_in_this_method": false}, "notes_on_the_results": {"notes": ["Part of Pa 6d lies far down, among the s bands, which pull its lower mark down to −11.6 eV, and can pull its centre too, which comes out at −4.34 eV, so neither is given as a value.", "Within 1.5 eV of the Fermi level the density of states, per eV and atom and averaged over about 0.1 eV, is highest (1.72) at +0.90 eV. It stays above half of that from +0.38 to +1.18 eV. Within 1.5 eV of the Fermi level it is lowest (0.011) at −1.00 eV.", "The remaining notes are on the crystal's structure and ground state.", "The magnetic order is undecided, since the lowest states are too close to rank with confidence.", "The ground state's bands, in r²SCAN+rVV10, touch or overlap only slightly, and that functional can close a real gap."]}, "run_times": {"this_property": ["Our DFT code, r²SCAN+rVV10 single point with density of states (24 atoms, 108 k-points, 605-point k-mesh for the density of states, spin-polarised): 3.3 min on 16 vCPUs (AMD EPYC)."]}}